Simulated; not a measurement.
{"formula": "PbGa2Se2S2", "space_group": "Cccm", "property": "effective masses", "method": {"name": "r²SCAN+rVV10 without spin–orbit coupling or phonons, as the bare bands' conductivity masses, averaged over each edge's carriers at 300 K", "program": "The DFT code and BoltzTraP2 26.3.1", "known_error": "Without spin–orbit coupling, masses in compounds of Tl, Pb, Bi, Po or At can be far off, and in our tests on two lead chalcogenides were about four times the measured ones or more."}, "notes": ["A carrier's mass is the harmonic mean over directions.", "The distance to the next band is the least at one k-point, among the states within 0.1 eV of the edge.", "Spin–orbit coupling on its heavy atoms can change the masses markedly.", "Coordinates of k are in the reciprocal axes of the conventional cell.", "The remaining notes are on the crystal's structure and ground state.", "The gap in r²SCAN+rVV10 is typically 20 to 30% too narrow, by our tests.", "With spin–orbit coupling a gap in r²SCAN+rVV10 is usually too narrow, so it needn't be nearer the real one than the gap without."], "caution": "Some of these results are doubtful; see the notes after them.", "structure": {"cell": {"a": 6.144, "b": 10.493, "c": 10.685}, "sites": [["Pb", "4a", 0, 0, 0.25], ["Ga", "8l", 0.0061, 0.2644, 0], ["Se", "8k", 0.25, 0.25, 0.3287], ["S", "8l", 0.2286, 0.0853, 0]], "relaxed_in": "r²SCAN+rVV10", "starting_structure": "a calculated one, made by putting other elements into a structure from the Materials Project or the Crystallography Open Database and relaxing it with the learned potential PET-OMat"}, "values": {"electron_mass_mₑ": 0.42, "electron_masses_by_direction_mₑ": {"along c": 0.31, "along a": 0.38, "along b": 0.72}, "electron_density_of_states_mass_mₑ": 1.1, "effective_density_of_conduction_states_at_300_K_per_cm3": 2.7e+19, "conduction_bottom_at": "near k = (0.24, 0.32, 0)", "distance_to_the_next_conduction_band_eV": 0.59, "hole_mass_mₑ": 0.71, "hole_masses_by_direction_mₑ": {"along b": 0.41, "along c": 0.82, "along a": 1.8}, "hole_density_of_states_mass_mₑ": 1.3, "effective_density_of_valence_states_at_300_K_per_cm3": 3.7e+19, "valence_top_at": "near k = (0.13, 1, 0)", "distance_to_the_next_valence_band_eV": 0.07}, "ground_state": {"method": "r²SCAN+rVV10", "program": "dft", "energy_above_hull_meV_per_atom": 16, "magnetic_order": "none"}, "notes_on_the_results": {"notes": ["HSE06 puts the valence top at zone-boundary point k = (0, 1, 0), so the holes' masses may differ from these."]}, "run_times": {"this_property": ["r²SCAN+rVV10 single point with band energies, 6 runs (14 atoms, 32 k-points): from 7 s (bands at 40 k-points) to 35 s (bands at 263 k-points) on 16 vCPUs, summing to 2.2 min.", "r²SCAN+rVV10 single point with band energies (14 atoms, 32 k-points, bands at 2 k-points): 17 s on 4 vCPUs (Intel Xeon).", "BoltzTraP2, band interpolation and Boltzmann transport (14 atoms, 6 bands, 753 irreducible k-points): 17 s on 4 vCPUs (Intel Xeon).", "Together these used 37 vCPU-minutes."]}}